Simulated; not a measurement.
{"formula": "Bi2Te3", "space_group": "R-3m", "property": "a dopant's or impurity's charge states, levels and formation energy", "of": {"defect": "W on Bi's site"}, "series": ["Guests on Bi's site in Bi2Te3 (R-3m)", "W on Bi's site in different crystals"], "results": {"r²SCAN+rVV10": {"method": {"name": "r²SCAN+rVV10 supercell at one k-point, searched from several starting structures in PBEsol, corrected for its size, and set against HSE06's band edges, with the energies of the states that are stable or nearly so from a larger supercell of 95 atoms at four k-points", "program": "VASP 6.6.1 for the supercells and the alignment of the band edges, and our DFT code for the host's permittivities, gap in HSE06 and competing phases, with our own scripts for the search, the relaxations and the size correction", "known_error": "As it's run here, against 33 measured levels of 4d and 5d metals on a site (21 in Si or Ge), this method was 0.18 eV off on average, or 14% of the gap (35% at worst), and mostly too high, where guessing mid-gap is 26% off. Any that it didn't find in the gap (5) count as at its edge. That passed our mark. For impurities of all sorts it missed our pass mark in Ge, since it lacked over a fifth of the levels and it often mistook the change from one guest to another: 29 levels were 24% of the gap off on average, and mostly too high. The tests of the method as it's run here weren't blind: the calculation, and our rules for which values count, were refined after results on those cases had been seen, though nothing was fitted to them. Formation energies were checked only for 8 interstitial 3d metals in Si, and were 0.43 eV (16%) from measured ones on average, and mostly too low.", "formation_energies": "They are VASP's, all lowered by 0.06 eV, which is our DFT code's difference from it on single points at a charge of 0, each with its own elements. That is because VASP's PAW files here are lighter."}, "values": {"host_band_gap_in_HSE06_eV": 0.84, "stable_charges": [3, 2, 1, 0], "transition_levels": [{"charges": "+3/+2", "above_valence_band_eV": 0.11, "below_conduction_band_eV": 0.74}, {"charges": "+2/+1", "above_valence_band_eV": 0.13, "below_conduction_band_eV": 0.72}, {"charges": "+1/0", "above_valence_band_eV": 0.27, "below_conduction_band_eV": 0.57}], "formation_energy_with_fermi_level_at_valence_band_top_eV": {"+3": 1.17, "+2": 1.27, "+1": 1.4, "0": 1.67}, "formation_energy_with_fermi_level_in_mid_gap_eV": 1.67, "growth_for_these_energies": {"favours_the_defect": "most", "chemical_potentials_from_elements_at_0_K_eV": {"W": 0.0, "Bi": -0.42}, "in_equilibrium_with": ["elemental W", "solid WTe₂ from the Materials Project"]}, "unpaired_electrons": {"+3": 0, "+2": 1, "+1": 2, "0": 3}, "capture_of_a_carrier": {"check_of_the_relaxation_energy": {"method": "r²SCAN+rVV10 in VASP, on its own structures, corrected for each cell's size", "in_the_first_supercell_at_one_k_point_eV": 0.09, "in_95_atoms_with_four_k_points_eV": 0.09}, "charge_before": 1, "captures": "electron", "zero_phonon_line_eV": 0.57, "relaxation_energy_eV": 0.09, "mean_phonon_energy_meV": null, "huang_rhys_factor": null, "classical_barrier_to_nonradiative_capture_eV": null, "emission_peak_if_radiative_eV": 0.48, "emission_width_at_300_K_eV": 0.16}}, "bader_charges": {"method": "Bader's partition of r²SCAN+rVV10's density in our DFT code, on VASP's structures and spins, in units of e. They are usually much smaller than formal charges.", "by_the_cell's_charge": {"+3": {"guest": 1.04, "atom_that_it_replaces": 0.74, "nearest_neighbours": [{"element": "Te", "count": 6, "mean_charge": -0.45, "in_the_perfect_crystal": -0.54}]}, "+2": {"guest": 1.02, "atom_that_it_replaces": 0.74, "nearest_neighbours": [{"element": "Te", "count": 6, "mean_charge": -0.49, "in_the_perfect_crystal": -0.54}]}, "+1": {"guest": 0.97, "atom_that_it_replaces": 0.74, "nearest_neighbours": [{"element": "Te", "count": 6, "mean_charge": -0.53, "in_the_perfect_crystal": -0.54}]}, "0": {"guest": 0.9, "atom_that_it_replaces": 0.74, "nearest_neighbours": [{"element": "Te", "count": 6, "mean_charge": -0.56, "in_the_perfect_crystal": -0.54}]}}}, "second_code": {"method": "Our DFT code repeated the stable states in r²SCAN+rVV10 as single points on VASP's structures and spins, with its own PAW files and its own energies of the elements. It then searched each for a lower electronic state, with the spin free and the atoms held. The structures, the band edges, any change in a larger supercell and any hydrogen-like estimate are taken from the first calculation, so those aren't checked.", "levels_above_valence_band": {"(+3/+2)": {"VASP_eV": 0.11, "dft_eV": 0.1, "difference_as_percent_of_the_gap": -1.2}, "(+2/+1)": {"VASP_eV": 0.13, "dft_eV": 0.13, "difference_as_percent_of_the_gap": 0.0}, "(+1/0)": {"VASP_eV": 0.27, "dft_eV": 0.27, "difference_as_percent_of_the_gap": 0.1}}, "formation_energy_from_the_elements_in_mid_gap": {"VASP_eV": 2.16, "dft_eV": 2.09, "difference_as_percent": -3.0}, "search_by_charge": {"+3": "It found no state more than 0.05 eV lower.", "+2": "It found no state more than 0.05 eV lower.", "+1": "It found no state more than 0.05 eV lower.", "0": "It found no state more than 0.05 eV lower."}}, "g0w0": {"method": "Our DFT code ran G₀W₀ from r²SCAN, without spin–orbit coupling, on the host's own cell, with a k-mesh of 7×7×3, and on the defect's closed shells, with the supercell's 50 sites and one k-point. A closed shell's quasiparticle gives the level with the atoms held, and our own code corrects that for the cell's size, taking its charge as a point. VASP's energy of the relaxation that follows is added where an electron leaves, and subtracted where one arrives. A level that takes several electrons at once is the mean of its steps. These levels weren't converged in the cell's size or checked against measurements, and a d or f level can depend strongly on the functional from which G₀W₀ starts.", "host's_gap_eV": 0.81, "levels": {"(+3/+2)": {"r²SCAN+rVV10's_level_as_percent_of_HSE06's_gap": 13, "G₀W₀'s_level_above_its_valence_band_eV": 0.24, "as_percent_of_its_gap": 29, "steps": [{"from_charge": 3, "to_charge": 2, "G₀W₀'s_level_with_the_atoms_held_eV": 0.36, "r²SCAN+rVV10's_relaxation_energy_eV": 0.15, "change_in_a_larger_supercell_eV": 0.03}]}}}}, "HSE06": {"method": {"name": "HSE06 supercell at one k-point, with the atoms relaxed from where r²SCAN+rVV10 left them after a search in PBEsol, and corrected for its size, with r²SCAN+rVV10's changes of energy in a larger supercell of 95 atoms at four k-points", "program": "Our DFT code, after the semilocal runs in VASP 6.6.1, with our own scripts for the search, the relaxations and the size correction", "known_error": "As it's run here, against 33 measured levels of 4d and 5d metals on a site (21 in Si or Ge), this method was 0.12 eV off on average, or 10% of the gap (32% at worst), and mostly too high, where guessing mid-gap is 26% off. Any that it didn't find in the gap (6) count as at its edge. That passed our mark. For impurities of all sorts it missed our pass mark in Ge, since it lacked over a fifth of the levels and it often mistook the change from one guest to another: 30 levels were 24% of the gap off on average, and mostly too high. The tests of the method as it's run here weren't blind: the calculation, and our rules for which values count, were refined after results on those cases had been seen, though nothing was fitted to them."}, "values": {"host_band_gap_eV": 0.86, "stable_charges": [3, 1, 0], "further_charges_may_be_stable": true, "transition_levels": [{"charges": "+3/+1", "above_valence_band_eV": 0.02, "below_conduction_band_eV": 0.84}, {"charges": "+1/0", "above_valence_band_eV": 0.17, "below_conduction_band_eV": 0.69}], "capture_of_a_carrier": {"check_of_the_relaxation_energy": {"method": "r²SCAN+rVV10 in VASP, on its own structures, corrected for each cell's size", "in_the_first_supercell_at_one_k_point_eV": 0.09, "in_95_atoms_with_four_k_points_eV": 0.09}, "charge_before": 1, "captures": "electron", "zero_phonon_line_eV": 0.69, "relaxation_energy_eV": 0.11, "mean_phonon_energy_meV": null, "huang_rhys_factor": null, "classical_barrier_to_nonradiative_capture_eV": null, "emission_peak_if_radiative_eV": 0.58, "emission_width_at_300_K_eV": 0.18}}}, "DD-RSH-CAM": {"method": {"name": "DD-RSH-CAM supercell at one k-point, with the atoms relaxed from where r²SCAN+rVV10 left them after a search in PBEsol, and corrected for its size, with r²SCAN+rVV10's changes of energy in a larger supercell of 95 atoms at four k-points", "program": "Our DFT code, after the semilocal runs in VASP 6.6.1, with our own scripts for the search, the relaxations and the size correction", "known_error": "As it's run here, against 31 measured levels of 4d and 5d metals on a site (21 in Si or Ge), this method was 0.17 eV off on average, or 13% of the gap (32% at worst), and mostly too high, where guessing mid-gap is 25% off. Any that it didn't find in the gap (6) count as at its edge. That passed our mark. It gave no value for 2 more. For impurities of all sorts it missed our pass mark in Ge, since it lacked over a fifth of the levels and it often mistook the change from one guest to another: 30 levels were 23% of the gap off on average, and mostly too high. The tests of the method as it's run here weren't blind: the calculation, and our rules for which values count, were refined after results on those cases had been seen, though nothing was fitted to them."}, "values": {"host_band_gap_eV": 0.7, "stable_charges": [1, 0], "transition_levels": [{"charges": "+1/0", "above_valence_band_eV": 0.03, "below_conduction_band_eV": 0.66}]}}}, "agreement": "The functionals r²SCAN+rVV10, HSE06 and DD-RSH-CAM agree that this defect can turn positive (a donor level), but not on its charges: in r²SCAN+rVV10 it is stable at a charge of +3, +2, +1 and 0; in HSE06 at +3, +1 and 0; in DD-RSH-CAM at +1 and 0. A level counts here however deep it is, and needn't dope the crystal. Further charges may be stable in HSE06. The one level that can be compared is (+1/0): r²SCAN+rVV10, HSE06 and DD-RSH-CAM put it 32%, 20% and 4% of the way up their gaps, and differ by 28% of the gap. These results aren't independent: the hybrids start from r²SCAN+rVV10's structures and spins, or from each other's, and try no other charge, and r²SCAN+rVV10 takes HSE06's band edges.", "formation_energy_from_the_elements_in_mid_gap": {"about": "The guest comes from its element at 0 K, and any atom that it replaces returns to its own, so no compound limits their chemical potentials. The Fermi level is in the middle of HSE06's gap, and each method has its own lowest charge there. The elements have r²SCAN's structures and magnetic orders in each method, but for weak moments and moves worth under 0.05 eV, and any change that r²SCAN found in a larger supercell is added in each. Unless it's noted otherwise, the r²SCAN and rev-vdW-DF2 values are VASP's, shifted by our DFT code's difference from it on single points in r²SCAN. The HSE06 value comes from the same code and supercells as its levels, with no dispersion forces. The rev-vdW-DF2 value comes from single points in VASP on r²SCAN's structures and spins, at each charge within 0.5 eV of the lowest in r²SCAN. HSE06's and rev-vdW-DF2's formation energies haven't been checked against measurements. HSE06's value rests on elemental W, and a hybrid is poorly suited to a metal with partly filled d bands.", "r²SCAN+rVV10": {"program": "VASP, shifted towards our DFT code", "charge": 0, "energy_eV": 2.09}, "HSE06": {"program": "our DFT code", "charge": 0, "energy_eV": 1.76, "by_charge_with_fermi_level_at_valence_band_top_eV": {"+3": 1.53, "+1": 1.58, "0": 1.76}}, "rev-vdW-DF2": {"program": "VASP, shifted towards our DFT code", "charge": 0, "energy_eV": 2.51}, "agreement": {"on_the_sign": "they agree", "spread_eV": 0.75, "spread_as_percent_of_the_mean_size": 35}}, "explaining_quantities": {"about": "These are for the first supercell, and the charges that came out stable, except those whose energy is only an estimate. Each functional relaxes from the last one's structure, and stops once it's predicted to gain under 8 meV more (16 in r²SCAN, after its first step), so distances may be a few hundredths of an Å off its own minimum, or still the last one's. One k-point can split bonds that should be equal, by as much as 6% for a soft centre in a narrow gap, and so a splitting of that size doesn't show a real distortion. A guest's move off its site may be false too. Orbitals are Kohn–Sham ones at the supercell's one k-point, which misses the band edges, and count from that functional's own valence-band top with no correction for the cell's charge, so they aren't transition levels. The nearest atoms needn't all be bonded.", "host_band_edges_on_r²SCAN+rVV10's_structure_with_the_mean_potentials_aligned": {"r²SCAN+rVV10": {"valence_band_top_eV": 0.0, "conduction_band_bottom_eV": 0.66}, "HSE06": {"valence_band_top_eV": -0.18, "conduction_band_bottom_eV": 0.66}}, "host_static_permittivity_in_r²SCAN_principal_values": [23.5, 102.9, 102.9], "r²SCAN+rVV10": {"moments_and_shares": "within VASP's atomic spheres", "nearest_atoms_of_the_replaced_atom_Å": {"Te": [3.05, 3.08, 3.11, 3.25, 3.27, 3.28]}, "by_charge": {"+3": {"nearest_atoms_Å": {"Te": [2.62, 2.63, 2.74, 2.84, 2.92, 2.97]}, "guest_off_its_site_Å": 0.05, "largest_move_of_a_host_atom_Å": 0.51, "the_cell's_moment_μB": 0, "highest_filled_orbital": {"eV": -0.34, "percent_on_the_guest": 6}, "lowest_empty_orbital": {"eV": 0.25, "percent_on_the_guest": 55}}, "+2": {"nearest_atoms_Å": {"Te": [2.72, 2.72, 2.74, 2.83, 2.88, 2.94]}, "guest_off_its_site_Å": 0.13, "largest_move_of_a_host_atom_Å": 0.48, "the_cell's_moment_μB": 1, "moment_on_the_guest_μB": 1.25, "highest_filled_orbital": {"eV": -0.19, "percent_on_the_guest": 42}, "lowest_empty_orbital": {"eV": 0.12, "percent_on_the_guest": 48}}, "+1": {"nearest_atoms_Å": {"Te": [2.75, 2.78, 2.78, 2.87, 2.89, 2.9]}, "guest_off_its_site_Å": 0.19, "largest_move_of_a_host_atom_Å": 0.46, "the_cell's_moment_μB": 2, "moment_on_the_guest_μB": 1.88, "highest_filled_orbital": {"eV": -0.08, "percent_on_the_guest": 43}, "lowest_empty_orbital": {"eV": 0.15, "percent_on_the_guest": 47}}, "0": {"nearest_atoms_Å": {"Te": [2.81, 2.81, 2.82, 2.88, 2.88, 2.9]}, "guest_off_its_site_Å": 0.23, "largest_move_of_a_host_atom_Å": 0.44, "the_cell's_moment_μB": 3, "moment_on_the_guest_μB": 2.37, "highest_filled_orbital": {"eV": 0.03, "percent_on_the_guest": 41}, "lowest_empty_orbital": {"eV": 1.1, "percent_on_the_guest": 12}}}}, "HSE06": {"moments_and_shares": "Hirshfeld's and Voronoi's, in our DFT code", "nearest_atoms_of_the_replaced_atom_Å": {"Te": [3.05, 3.07, 3.09, 3.25, 3.27, 3.27]}, "by_charge": {"+3": {"nearest_atoms_Å": {"Te": [2.59, 2.6, 2.71, 2.82, 2.88, 2.93]}, "guest_off_its_site_Å": 0.06, "largest_move_of_a_host_atom_Å": 0.54, "the_cell's_moment_μB": 0, "highest_filled_orbital": {"eV": -0.3, "percent_on_the_guest": 3}, "lowest_empty_orbital": {"eV": 0.59, "percent_on_the_guest": 38}}, "+1": {"nearest_atoms_Å": {"Te": [2.74, 2.77, 2.78, 2.84, 2.87, 2.87]}, "guest_off_its_site_Å": 0.22, "largest_move_of_a_host_atom_Å": 0.47, "the_cell's_moment_μB": 2, "moment_on_the_guest_μB": 1.8, "highest_filled_orbital": {"eV": -0.15, "percent_on_the_guest": 22}, "lowest_empty_orbital": {"eV": 0.43, "percent_on_the_guest": 36}}, "0": {"nearest_atoms_Å": {"Te": [2.8, 2.81, 2.83, 2.87, 2.87, 2.88]}, "guest_off_its_site_Å": 0.27, "largest_move_of_a_host_atom_Å": 0.46, "the_cell's_moment_μB": 3, "moment_on_the_guest_μB": 2.36, "highest_filled_orbital": {"eV": -0.03, "percent_on_the_guest": 22}, "lowest_empty_orbital": {"eV": 1.4, "percent_on_the_guest": 5}}}}, "DD-RSH-CAM": {"moments_and_shares": "Hirshfeld's and Voronoi's, in our DFT code", "nearest_atoms_of_the_replaced_atom_Å": {"Te": [3.05, 3.08, 3.11, 3.25, 3.27, 3.28]}, "by_charge": {"+1": {"nearest_atoms_Å": {"Te": [2.75, 2.78, 2.79, 2.85, 2.88, 2.89]}, "guest_off_its_site_Å": 0.22, "largest_move_of_a_host_atom_Å": 0.47, "the_cell's_moment_μB": 2, "moment_on_the_guest_μB": 1.96, "highest_filled_orbital": {"eV": -0.23, "percent_on_the_guest": 19}, "lowest_empty_orbital": {"eV": 0.2, "percent_on_the_guest": 28}}, "0": {"nearest_atoms_Å": {"Te": [2.81, 2.81, 2.83, 2.87, 2.88, 2.89]}, "guest_off_its_site_Å": 0.26, "largest_move_of_a_host_atom_Å": 0.47, "the_cell's_moment_μB": 3, "moment_on_the_guest_μB": 2.4, "highest_filled_orbital": {"eV": -0.12, "percent_on_the_guest": 16}, "lowest_empty_orbital": {"eV": 1.21, "percent_on_the_guest": 5}}}}}, "structure": {"host": {"relaxed_in": "r²SCAN+rVV10", "relaxed_by": "our DFT code", "cell": {"a": 4.395, "c": 31.38}, "sites": [["Bi", "6c", 0, 0, 0.3984], ["Te", "3a", 0, 0, 0], ["Te", "6c", 0, 0, 0.2137]], "starting_structure": "a measured one from the Crystallography Open Database"}, "defect_in_r²SCAN+rVV10": {"supercell_vectors_Å": [[-10.987, 3.806, 0.0], [-2.197, 6.344, -10.46], [-2.197, -8.881, -10.46]], "the_16_nearest_atoms_from_the_guest_by_charge_Å": {"+3": [["Te", 1.9, -1.07, 1.46], ["Te", -1.97, -1.09, 1.37], ["Te", -0.08, 2.26, 1.55], ["Te", 1.88, 1.2, -1.76], ["Te", -0.02, -2.23, -1.88], ["Te", -1.98, 1.17, -1.87], ["Bi", 4.4, 0.15, -0.04], ["Bi", 2.17, 3.85, 0.06], ["Bi", 2.12, -3.89, -0.09], ["Bi", -2.27, 3.84, -0.02], ["Bi", -2.2, -3.9, -0.1], ["Bi", -4.5, 0.13, -0.1], ["Bi", 2.11, -1.19, -4.17], ["Bi", -0.04, 2.62, -4.05], ["Bi", -2.22, -1.19, -4.14], ["Te", 0.0, -2.45, 4.63]], "+2": [["Te", 1.9, -1.17, 1.55], ["Te", -1.92, -1.19, 1.53], ["Te", -0.04, 2.2, 1.63], ["Te", 1.96, 1.13, -1.69], ["Te", -1.97, 1.09, -1.79], ["Te", 0.0, -2.33, -1.8], ["Bi", 2.21, 3.77, 0.15], ["Bi", 4.38, -0.01, 0.13], ["Bi", -2.26, 3.76, 0.09], ["Bi", -4.39, 0.0, 0.09], ["Bi", 2.19, -3.92, 0.04], ["Bi", -2.16, -3.93, 0.03], ["Bi", 0.0, 2.53, -3.96], ["Bi", 2.19, -1.3, -4.02], ["Bi", -2.17, -1.29, -4.04], ["Te", 2.2, 1.27, 4.7]], "+1": [["Te", 1.91, -1.15, 1.62], ["Te", -1.94, -1.15, 1.62], ["Te", -0.03, 2.2, 1.71], ["Te", -1.98, 1.12, -1.74], ["Te", 2.01, 1.19, -1.69], ["Te", -0.02, -2.33, -1.74], ["Bi", 4.36, 0.02, 0.17], ["Bi", 2.19, 3.79, 0.21], ["Bi", -2.23, 3.76, 0.18], ["Bi", -4.38, 0.01, 0.16], ["Bi", 2.18, -3.86, 0.12], ["Bi", -2.19, -3.85, 0.14], ["Bi", 0.0, 2.56, -3.91], ["Bi", 2.19, -1.27, -3.94], ["Bi", -2.18, -1.27, -3.98], ["Te", 0.0, 5.06, -1.86]], "0": [["Te", -1.95, -1.14, 1.66], ["Te", 1.93, -1.13, 1.7], ["Te", -0.02, 2.22, 1.74], ["Te", 2.01, 1.21, -1.67], ["Te", -2.0, 1.17, -1.71], ["Te", -0.01, -2.33, -1.72], ["Bi", 4.36, 0.02, 0.22], ["Bi", -4.37, 0.02, 0.2], ["Bi", -2.21, 3.78, 0.24], ["Bi", 2.18, 3.79, 0.25], ["Bi", 2.2, -3.79, 0.19], ["Bi", -2.18, -3.81, 0.19], ["Bi", 2.2, -1.25, -3.89], ["Bi", -2.17, -1.24, -3.92], ["Bi", 0.0, 2.57, -3.87], ["Te", -4.38, -2.53, -1.86]]}}}, "notes": {"on all the methods": ["Charges from +3 to −3 were calculated, in a supercell of 50 atoms whose images lie 11.6 Å apart. There, at one mean-value k-point, away from Γ, VASP relaxed 61 defect structures with PBEsol, and then, with r²SCAN+rVV10, the best at each charge that the defect held. A relaxation stops, often at its first step in the second functional, once it is predicted to gain under 4 meV more in the first or 8 meV in the second (16 after its first step), and that gain is counted. One that runs out of steps may have up to 50 meV left. The size correction (after Kumagai and Oba) uses a static permittivity of 23 to 103 by axis. Of the structures in PBEsol, 16 began from random distortions, at charges of +3, +2, +1 and 0. Where PBEsol left other forms near the best there, the lowest few were relaxed in r²SCAN+rVV10 too. That stage found no clearly lower state that is counted.", "Only the nearest neighbours are listed, so longer bonds may be left out.", "Every value leaves out spin–orbit coupling, which in r²SCAN+rVV10 narrows the host's gap by 0.60 eV (88%). It is strong in the 5d shell of W, so any level or spin that involves that shell is less sure.", "The host was relaxed with its symmetry kept. On a coarser k-mesh that both codes took, VASP's gap with the supercell's PAW files differs from our DFT code's in HSE06 by −0.060 eV (−7.1%), and in DD-RSH-CAM by −0.023 eV (−3.4%). The conduction-band bottom is set by our DFT code's gap, so depths below it from VASP's cells would change by as much against VASP's own.", "DD-RSH-CAM's share of exact exchange comes from the electronic permittivity in r²SCAN, and wasn't made self-consistent. Fitted to the screening in the random-phase approximation on r²SCAN's bands, its inverse range is 1.16 Å⁻¹.", "Spin–orbit coupling closes the host's gap in r²SCAN, or nearly does, and may invert its bands, so that gap's change may understate how far the edges move.", "The search can still miss a lower structure. In 91 settled defects of a random sample, twelve further random starting structures at each charge that they held lowered the least energy at some Fermi level by over 0.1 eV in 11, in r²SCAN's first supercell. The median of those falls was 0.4 eV (17% of the gap), and the largest 1.9 eV. Counting unstable charges too, 27 of 424 states fell by over 0.1 eV. This record's values include no such further random structures.", "To scale any error here, 0.1 eV is 12% of this crystal's gap in HSE06. The tests and other runs of ours that the methods' notes cite mostly used earlier builds of the programs."], "on r²SCAN+rVV10": ["Aligned by the mean electrostatic potential, HSE06's valence-band top lies 0.18 eV below r²SCAN+rVV10's, and its conduction-band bottom level with r²SCAN+rVV10's, whose gap is 0.66 eV with the supercell's settings. Unless it is said below, a deep level stays put while those edges move, so its depth changes by that edge's shift.", "With r²SCAN+rVV10, VASP also relaxed the states that are stable or nearly so in a larger supercell, of 95 atoms whose images lie 15.2 Å apart, and corrected them likewise. That changed their energies by −0.36 eV at +3, −0.34 eV at +2, −0.31 eV at +2 with the electron trapped, −0.36 eV at +1 and −0.33 eV at 0. In that cell they and the perfect crystal were last relaxed with four k-points in place of one, which by itself changed their energies by up to 0.36 eV, except that a state with a trapped or a widely spread carrier kept one, and takes that change from a state without it. The results include those changes, while the structures and the relaxation that follows a capture are the first cell's. Any other charge takes the change of the nearest one that was repeated without a trapped carrier. Counting from the valence-band top, the first cell alone gave (+3/+2) at 0.08 eV; (+2/+1) at 0.15 eV; (+1/0) at 0.24 eV. A still larger cell might move the formation energy by up to as much again, either way.", "No negative state was found to be stable in the gap (though the crossing (0/−3) lies only 0.47 eV inside the conduction band).", "At a charge of +3, it has 6 Te at 2.62 to 2.97 Å, where Bi had 6 Te at 3.06 to 3.26 Å. At a charge of +2, with one unpaired electron and 66% of the atoms' spin on one W, it has 6 Te at 2.72 to 2.94 Å, where Bi had 6 Te at 3.06 to 3.26 Å. At a charge of +1, with two unpaired electrons and 74% of the atoms' spin on one W, it has 6 Te at 2.75 to 2.90 Å, where Bi had 6 Te at 3.06 to 3.26 Å. At a charge of 0, with three unpaired electrons and 78% of the atoms' spin on one W, it has 6 Te at 2.81 to 2.90 Å, where Bi had 6 Te at 3.06 to 3.26 Å.", "At a charge of +1 the defect can capture an electron from the conduction-band bottom, which frees 0.57 eV. The atoms then move, by 1.9 amu^½ Å in mass-weighted distance, and give 0.09 eV to phonons, so the emission peaks at 0.48 eV. Of that relaxation, 0.03 eV is the correction for the cell's size, mostly for the ions' polarisation beyond it. The motion and its forces are only those within the cell. They relax too little within the cell for the phonons' energy to be told from noise, but by a classical estimate the band is 0.16 eV wide at half its height at 300 K. As it came, that energy is 13 meV, for a Huang–Rhys factor of 6.8, which is only for information. The two states' parabolas cross 0.66 eV up, which is the classical barrier to capture without light. Any error in HSE06's gap passes into these energies. This isn't the light of a transition within W's own d or f shells, which wasn't calculated. With so little relaxation the barrier can't be told from noise either. In our tests of an earlier version of this method in GaN, emission peaks were 0.15 to 0.9 eV too low, or 4 to 26% of its gap.", "Where W has a partly filled d or f shell, its levels are less sure, since r²SCAN misplaces such a shell. That near the valence-band top, and at so high a charge, (+3/+2) and (+2/+1) may not lie in the gap at all, given the error of the correction for the cell's size.", "With the Fermi level at the valence-band top, the formation energy is 5.60 eV at a charge of −3. By these runs that charge is never stable, and in a larger cell the defect may not keep it.", "The level (+3/+2) lies inside r²SCAN's own valence band, and would leave the gap if it moved with that edge to HSE06's. The level (+2/+1) lies inside r²SCAN's own valence band, and would leave the gap if it moved with that edge to HSE06's. The charges +2 and +1 are stable by 0.07 eV at most, which is within this method's error, so they may not all be stable.", "The chemical potentials rest on energies at 0 K in r²SCAN+rVV10, by our DFT code, of the elements, the host and any competing phases, each relaxed within its symmetry and searched for lower magnetic states in small cells. Those phases were picked from lists of known and predicted crystals by earlier calculations and learned potentials' estimates, so one may have been missed. Unmeasured cells that seem to be only the host with a little of the guest weren't counted."], "on HSE06": ["Our DFT code then relaxed the perfect cell and six of the defect's structures in HSE06, on the same lattice but without dispersion forces. The perfect cell's atoms moved by up to 0.03 Å, which gained 0.03 eV, and the defect's structures were given the same moves beforehand. The valence-band top and the gap of 0.86 eV are HSE06's by our DFT code for the crystal's own cell, whose atoms were relaxed likewise, but on a k-mesh and with its symmetry kept. That widened the gap by 0.02 eV.", "At each structure's end our DFT code searched for a lower electronic state, with the net spin free. The atoms were held in that search, so it can miss a state that is lower only once they have moved. At a charge of −3 it found a state 0.11 eV lower, with a net moment of 0.0 μB, which isn't counted, since a carrier is in a band or a wide orbital there, which gains too much by exchange with itself in so small a cell.", "With r²SCAN+rVV10, VASP also relaxed the states that are stable or nearly so in a larger supercell, of 95 atoms whose images lie 15.2 Å apart, and corrected them likewise. That changed their energies by −0.36 eV at +3, −0.34 eV at +2, −0.36 eV at +1 and −0.33 eV at 0. In that cell they and the perfect crystal were last relaxed with four k-points in place of one, which by itself changed their energies by up to 0.36 eV, except that a state with a trapped or a widely spread carrier kept one, and takes that change from a state without it. HSE06 wasn't run in that cell, and its energies at those charges are given the same changes. Any other charge takes the change of the nearest one that was repeated without a trapped carrier. Where its own electron is spread and not trapped, that state takes the change of the one without it.", "As the Fermi level rises through the gap, the defect's charge goes from +3 to +1, then 0. (+3/+1) lies 0.02 eV above the valence-band top and 0.84 eV below the conduction-band bottom. It takes more than one electron at once, but there the charge +2 lies 0.01 eV higher, so near that a negative U isn't shown. (+1/0) lies 0.17 eV above the valence-band top and 0.69 eV below the conduction-band bottom. No negative state was found to be stable in the gap.", "Counting from the valence-band top, the study from r²SCAN+rVV10's energies, in HSE06's gap of 0.84 eV on r²SCAN's structure, has (+3/+2) at 0.11 eV; (+2/+1) at 0.13 eV; (+1/0) at 0.27 eV.", "At a charge of +3, it has 6 Te at 2.59 to 2.93 Å, where Bi had 6 Te at 3.05 to 3.25 Å. At a charge of +1, with two unpaired electrons and 77% of the atoms' spin on one W, it has 6 Te at 2.74 to 2.87 Å, where Bi had 6 Te at 3.05 to 3.25 Å. At a charge of 0, with three unpaired electrons and 78% of the atoms' spin on one W, it has 6 Te at 2.80 to 2.88 Å, where Bi had 6 Te at 3.05 to 3.25 Å, and lies 0.3 Å off the site.", "The defect's own relaxation in HSE06 gained 0.03 eV at +3, 0.02 eV at +2, 0.02 eV at +1, 0.02 eV at 0 and 0.03 eV at −3.", "At a charge of +1 the defect can capture an electron from the conduction-band bottom, which frees 0.69 eV. The atoms then move, by 2.0 amu^½ Å in mass-weighted distance, and give 0.11 eV to phonons, so the emission peaks at 0.58 eV. Of that relaxation, 0.04 eV is the correction for the cell's size, mostly for the ions' polarisation beyond it. The motion and its forces are only those within the cell. They relax too little within the cell for the phonons' energy to be told from noise, but by a classical estimate the band is 0.18 eV wide at half its height at 300 K. As it came, that energy is 14 meV, for a Huang–Rhys factor of 7.9, which is only for information. The two states' parabolas cross 0.73 eV up, which is the classical barrier to capture without light. Any error in HSE06's gap passes into these energies. This isn't the light of a transition within W's own d or f shells, which wasn't calculated. With so little relaxation the barrier can't be told from noise either. This hybrid's light, as it's calculated here, wasn't checked against measurement.", "Where W has a partly filled d or f shell, its levels are less sure, since its starting structures and spins come from semilocal functionals, and a hybrid too can misplace such a shell. That near the valence-band top, and at so high a charge, (+3/+1) may not lie in the gap at all, given the error of the correction for the cell's size."], "on DD-RSH-CAM": ["Our DFT code then relaxed the perfect cell and six of the defect's structures in DD-RSH-CAM, on the same lattice but without dispersion forces. The perfect cell's atoms hardly moved. The valence-band top and the gap of 0.70 eV are DD-RSH-CAM's by our DFT code for the crystal's own cell, whose atoms were relaxed likewise, but on a k-mesh and with its symmetry kept. That hardly changed the gap. DD-RSH-CAM's share of exact exchange falls from 100% at short range to 4% at long range, which is the inverse of the crystal's electronic permittivity, and is half way between at 0.4 Å.", "At each structure's end our DFT code searched for a lower electronic state, with the net spin free. The atoms were held in that search, so it can miss a state that is lower only once they have moved. At a charge of −3 it found a state 0.14 eV lower, with a net moment of 0.0 μB, which isn't counted, since a carrier is in a band or a wide orbital there, which gains too much by exchange with itself in so small a cell.", "With r²SCAN+rVV10, VASP also relaxed the states that are stable or nearly so in a larger supercell, of 95 atoms whose images lie 15.2 Å apart, and corrected them likewise. That changed their energies by −0.36 eV at +3, −0.34 eV at +2, −0.36 eV at +1 and −0.33 eV at 0. In that cell they and the perfect crystal were last relaxed with four k-points in place of one, which by itself changed their energies by up to 0.36 eV, except that a state with a trapped or a widely spread carrier kept one, and takes that change from a state without it. DD-RSH-CAM wasn't run in that cell, and its energies at those charges are given the same changes. Any other charge takes the change of the nearest one that was repeated without a trapped carrier. Where its own electron is spread and not trapped, that state takes the change of the one without it.", "As the Fermi level rises through the gap, the defect's charge goes from +1 to 0. (+1/0) lies 0.03 eV above the valence-band top and 0.66 eV below the conduction-band bottom. No negative state was found to be stable in the gap.", "Counting from the valence-band top, the study from r²SCAN+rVV10's energies, in HSE06's gap of 0.8 eV, has (+3/+2) at 0.11 eV; (+2/+1) at 0.13 eV; (+1/0) at 0.27 eV. That puts (+3/+2) 0.74 eV, (+2/+1) 0.72 eV and (+1/0) 0.57 eV below HSE06's conduction-band bottom.", "At a charge of +1, with two unpaired electrons and 76% of the atoms' spin on one W, it has 6 Te at 2.75 to 2.89 Å, where Bi had 6 Te at 3.06 to 3.26 Å. At a charge of 0, with three unpaired electrons and 80% of the atoms' spin on one W, it has 6 Te at 2.81 to 2.89 Å, where Bi had 6 Te at 3.06 to 3.26 Å, and lies 0.3 Å off the site.", "The defect's own relaxation in DD-RSH-CAM gained 0.02 eV at +3, 0.02 eV at +2, 0.02 eV at +1, 0.02 eV at 0 and 0.03 eV at −3.", "Where W has a partly filled d or f shell, its levels are less sure, since its starting structures and spins come from semilocal functionals, and a hybrid too can misplace such a shell.", "The level (+1/0) lies so near the valence-band top that the charge +1 may not be stable."]}, "run_times": ["HSE06 single point, with a search for lower states, in our DFT code, 2 runs (50 atoms): 452 to 666 s each on 8 vCPUs (Intel Xeon).", "HSE06 relaxation, with a search for lower states, in our DFT code, 7 runs (50 atoms): 454 to 1,276 s each on 8 vCPUs (AMD EPYC, Intel Xeon).", "HSE06 band edges of the host in our DFT code, 2 runs (5 atoms): 8 to 10 s each on 16 vCPUs (AMD EPYC).", "HSE06 relaxation of the host's own cell in our DFT code (5 atoms): 56 s on 8 vCPUs (Intel Xeon).", "DD-RSH-CAM single point, with a search for lower states, in our DFT code (50 atoms): 494 s on 8 vCPUs (AMD EPYC).", "DD-RSH-CAM relaxation, with a search for lower states, in our DFT code, 7 runs (50 atoms): 234 to 2,715 s each on 8 vCPUs (AMD EPYC, Intel Xeon).", "DD-RSH-CAM band edges of the host in our DFT code (5 atoms): 10 s on 16 vCPUs (AMD EPYC).", "DD-RSH-CAM relaxation of the host's own cell in our DFT code (5 atoms): 15 s on 8 vCPUs (AMD EPYC).", "HSE06 single point of a reference in our DFT code, 2 runs (1 to 2 atoms): 14 to 69 s each on 8 vCPUs (AMD EPYC, Intel Xeon).", "r²SCAN+rVV10 single point, with a search for lower states, in our DFT code, 5 runs (50 atoms): 40 to 250 s each on 8 vCPUs (AMD EPYC, Intel Xeon).", "r²SCAN+rVV10 single point of a reference in our DFT code, 2 runs (1 to 2 atoms): 5 to 6 s each on 8 vCPUs (Intel Xeon).", "G₀W₀ of the host in our DFT code (5 atoms): 32 s on 16 vCPUs (Intel Xeon).", "G₀W₀ of a doped supercell in our DFT code (50 atoms): 329 s on 16 vCPUs (Intel Xeon)."]}